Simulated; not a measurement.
{"property": "core-level binding energies and their shifts (XPS)", "surface": "bare α-Al₂O₃(1-102)", "species": "EtSH (ethanethiol), adsorbed whole. Its S is bonded to 1 Al of the surface. It donates 1 hydrogen bond.", "structure_from": "r²SCAN+rVV10 in our DFT code relaxed it, after a search with a learned potential. It's the lowest structure found in which the adsorbate stays whole, but the search also met a lower product of a reaction. In that functional it lies at -1.31 eV from the clean slab and the free adsorbate.", "series": ["Core levels after adsorption of EtSH on bare Al₂O₃, changing its form and face", "Core levels after adsorption of EtSH on α-Al₂O₃(1-102), changing how the surface is ended"], "slab": "The slab was cut from the bulk crystal, with 3 layers of five planes, of which the lowest is held. Its back is bare and relaxed. Here its cell has 90 O, 60 Al, 2 C, S and 6 H in all, on 1.22 nm², which makes 0.82 of the added species per nm².", "definition": "A binding energy is the energy that takes one electron out of that atom's core shell, with the other electrons relaxed and the nuclei held, as in the main line of an X-ray photoelectron spectrum (XPS). It counts from the clean face's vacuum level, with the substrate's own lines held where they are on the clean face, as spectra are aligned in practice. A measured spectrum counts from the sample's Fermi level, and so lies several eV lower, so it's the distances between the lines here, the substrate's included, that compare with one. A shift is this line less the other, so that a positive one is a higher binding energy. Its initial-state part is the change in the depth of the shell's Kohn–Sham level without a hole, and its final-state part is the rest, which is negative where the hole is better screened. Satellites, multiplets and vibrations are left out.", "method": "Plane-wave PAW DFT in VASP 6.6.1, in r²SCAN, HSE06 and PBEsol, all on that one structure, with a cutoff of 450 eV, real-space projectors, Gaussian smearing of 0.05 eV, the Γ point, and the Coulomb kernel cut off across the vacuum. The PAW files are O, Al_GW, C, S_GW and H. Each energy is the difference of two self-consistent total energies, with and without the hole (ΔSCF). The hole is spherical and has no spin, and the rest of the core is frozen. The runs have no spin. The electron leaves the slab. Our own classical correction turns the thin slab, with a hole in every cell, into a thick solid with one hole. It treats the hole as a charge in a layered dielectric (after Komsa and Pasquarello, Phys. Rev. Lett. 110, 095505, 2013), whose permittivity is the slab's own answer to a field in r²SCAN. With a hole the bands' fillings are held, with few or no empty bands, so VASP's warnings of too few bands and of their order are expected. The energy is minimised until a step gains under 3 meV, or for at most 16 steps (twice, if those still gain over 30), in PBEsol from the ground state's orbitals, and then in each other functional from the last one's. That aims at the state which grows out of the ground state, though where the hole pulls an empty level down, electrons can drift into it. Charges are Bader's, from critic2, and count the hole's own. They're only a rough guide to a shift, since a hole makes its atom's basin swell, and the border between two atoms of one element moves easily. So a species' gain of Bader electrons overstates what the hole draws from the slab, most of all where its atom is bonded to the surface. A bond here is a distance within about 0.4 Å of the sum of two covalent radii.", "scale": "The calculation gives only differences, so each functional is made to match one measured line of each element, which no shift depends on: S 2p3/2 at 170.2 eV in H2S gas (as given by Jolly, 1980); C 1s at 290.84 eV in CH4 gas (as given by Wang and Chong, 2025); Al 2p3/2 at 72.7 eV from the Fermi level in aluminium (as given by Preobrajenski et al., 2021), with HSE06 made to match r²SCAN on AlCl3 gas instead; O 1s at 539.9 eV in H2O gas (as given by Ozaki et al., 2016). ", "known_errors": "Our lab check was on OH, water and small molecules on oxides, half of them on TiO₂. r²SCAN missed 14 measured shifts between two lines of one element in one sample by 0.30 eV on average, or 11% of their mean size (HSE06 by 0.31 eV and PBEsol by 0.29 eV), and by 1.1 at most, and had the right sign in 14 of the 14 of 0.2 eV or more. It missed 4 distances between lines of unlike elements by 0.34 eV on average, or 0.16% (HSE06 by 0.26 eV and PBEsol by 0.53 eV), and by 0.5 at most. That met our own marks. It had no case like this one, with such a species on this sort of substrate, so these values' errors may be larger. The scale of Al is set in a metallic crystal, and carries over to other materials less well. On such scales r²SCAN's binding energies of gases were off from measurements by -0.1 to +0.1 eV for Sn, -1.2 to -0.3 eV for Ti, -1.1 to -0.3 eV for Cr, +0.3 to +0.4 eV for Fe and +0.2 to +0.9 eV for Co (at most 0.3%), and no other element was tested. A distance between such a line and another element's has that error too, and shifts between like compounds should be surer. On the molecules by which we chose the PAW files, r²SCAN's shifts differed on average from those of all-electron PySCF, whose whole core relaxes, by 0.29 eV for S (6%; 6 molecules; 0.05 eV in the final-state part alone), 0.05 eV for C (1%; 10 molecules; 0.03 eV in the final-state part alone), 0.15 eV for Al (6%; 6 molecules; 0.09 eV in the final-state part alone) and 0.03 eV for O (2%; 8 molecules; 0.05 eV in the final-state part alone). In tests on a few insulators and semiconductors, a line moved by 0.03 eV on average and 0.16 at most with the holes twice as far apart, at the same coverage (21 holes, in PBEsol); by 0.03 eV on average and 0.10 at most with a thicker slab (9 holes, in PBEsol); by 0.01 eV on average and 0.08 at most with a finer k-mesh (15 holes, in PBEsol); by 0.03 eV on average and 0.13 at most with a cutoff of 600 eV and exact projectors (9 holes, in r²SCAN). Between our thin slabs of one compound, the distance of the substrate's own lines from each other varies by up to about 0.4 eV (0.7 in SrTiO₃). No shift of a surface species from a free molecule was checked against measurements, and such a one also has the error of the face's vacuum level. The lines are for this coverage, and include the field of the species in the other cells. In three PBEsol tests outside metals, a quarter of the coverage moved a line by 0.14 to 0.37 eV, or 14 to 27% of the species' change to the vacuum level. A line also depends on its structure: bonds 0.02 Å shorter moved one molecule's Hf 4f by 0.22 eV.", "substrate": {"about": "Its own lines are of a hole on one atom near the clean slab's middle, which is only 4 Å under its outermost atoms, moved by their initial-state shifts to the mean of that element's atoms there.", "binding_energy_eV": {"Al 2p3/2": {"r²SCAN": 79.17, "HSE06": 79.05, "PBEsol": 78.95}, "O 1s": {"r²SCAN": 536.02, "HSE06": 535.91, "PBEsol": 536.13}}, "standard_deviation_of_those_atoms'_levels_in_r²SCAN_eV": {"Al": 0.0, "O": 0.06}, "electronic_permittivity_in_the_slab's_middle_in_r²SCAN": 3.1, "change_of_the_vacuum_level_from_the_clean_face's_in_r²SCAN_eV": -0.6}, "lines": [{"line": "S 2p3/2", "atom": "S1", "which_is": "S in EtSH, bonded to H and C, and to Al of the surface", "atoms_like_it_with_itself": 1, "bond_lengths_ang": {"H": [1.39], "C": [1.83], "surface Al": [2.44]}, "hydrogen_bonds": ["donated to O, 1.75 Å from the H"], "height_over_the_clean_face's_outermost_heavy_atom_ang": 2.0, "binding_energy_eV": {"r²SCAN": 168.81, "HSE06": 168.86, "PBEsol": 168.8}, "shifts": [{"from": "free EtSH's S bonded to H and C", "eV": {"r²SCAN": -0.36, "HSE06": -0.33, "PBEsol": -0.42}, "initial-state_part_in_r²SCAN_eV": 1.06, "final-state_part_in_r²SCAN_eV": -1.42}], "in_r²SCAN": {"bader_charge_without_and_with_the_hole_e": [-0.33, -0.21], "species'_gain_of_bader_electrons_with_the_hole": 0.21, "correction_for_the_hole's_images_already_included_eV": 2.91}}, {"line": "C 1s", "atom": "C2", "which_is": "C in EtSH, bonded to 2 H, C and S", "atoms_like_it_with_itself": 1, "bond_lengths_ang": {"H": [1.09, 1.09], "C": [1.52], "S": [1.83]}, "height_over_the_clean_face's_outermost_heavy_atom_ang": 2.9, "binding_energy_eV": {"r²SCAN": 291.37, "HSE06": 291.4, "PBEsol": 291.33}, "shifts": [{"from": "free EtSH's C bonded to 2 H, C and S", "eV": {"r²SCAN": -0.17, "HSE06": -0.15, "PBEsol": -0.25}, "initial-state_part_in_r²SCAN_eV": 0.93, "final-state_part_in_r²SCAN_eV": -1.1}], "in_r²SCAN": {"bader_charge_without_and_with_the_hole_e": [-0.09, -1.08], "species'_gain_of_bader_electrons_with_the_hole": 0.16, "correction_for_the_hole's_images_already_included_eV": 3.04}}, {"line": "C 1s", "atom": "C3", "which_is": "C in EtSH, bonded to 3 H and C", "atoms_like_it_with_itself": 1, "bond_lengths_ang": {"H": [1.09, 1.1, 1.1], "C": [1.52]}, "height_over_the_clean_face's_outermost_heavy_atom_ang": 2.2, "binding_energy_eV": {"r²SCAN": 290.57, "HSE06": 290.58, "PBEsol": 290.51}, "shifts": [{"from": "free EtSH's C bonded to 3 H and C", "eV": {"r²SCAN": -0.33, "HSE06": -0.32, "PBEsol": -0.41}, "initial-state_part_in_r²SCAN_eV": 0.91, "final-state_part_in_r²SCAN_eV": -1.24}], "in_r²SCAN": {"bader_charge_without_and_with_the_hole_e": [-0.01, -1.18], "species'_gain_of_bader_electrons_with_the_hole": 0.13, "correction_for_the_hole's_images_already_included_eV": 2.95}}, {"line": "Al 2p3/2", "atom": "Al4", "which_is": "surface Al bonded to 5 O, and to S of the species", "atoms_like_it_with_itself": 1, "bond_lengths_ang": {"O": [1.78, 1.84, 1.96, 2.0, 2.04], "species S": [2.44]}, "height_over_the_clean_face's_outermost_heavy_atom_ang": -0.2, "binding_energy_eV": {"r²SCAN": 79.15, "HSE06": 79.07, "PBEsol": 78.93}, "shifts": [{"from": "the substrate's own line", "eV": {"r²SCAN": -0.03, "HSE06": 0.03, "PBEsol": -0.02}, "initial-state_part_in_r²SCAN_eV": -0.02, "final-state_part_in_r²SCAN_eV": -0.01}], "in_r²SCAN": {"bader_charge_without_and_with_the_hole_e": [2.49, 2.82], "correction_for_the_hole's_images_already_included_eV": 2.67}}], "agreement_of_the_functionals": {"shifts_whose_sign_they_agree_on": 3, "shifts_whose_sign_they_disagree_on": 0, "other_shifts_within_0.1_eV_of_zero_in_one_or_more": 1, "their_mean_span": "0.08 eV, or 36% of the shifts' mean size"}, "clean_face's_top_atoms'_binding_energies_in_r²SCAN_eV": ["Al bonded to 5 O, 0.4 Å deep: 79.54", "Al bonded to 6 O, 1.7 Å deep: 79.37"], "structure": {"about": "In Å, with z along the outward normal. The atoms with lines are numbered, and the rest of the species and the slab's nearest atoms follow.", "cell_ang": [[10.798, 0.0, 0.0], [0.674, 11.272, 0.0], [0.0, 0.0, 23.0]], "atoms": ["S1 0.00 0.00 0.00", "C2 -0.70 -1.38 0.96", "C3 -0.73 -2.72 0.24", "Al4 -1.07 0.12 -2.19", "H -1.15 -3.49 0.88", "H -1.38 -2.62 -0.63", "H 0.29 -3.04 -0.01", "H -1.71 -1.06 1.21", "H -0.13 -1.44 1.89", "H 1.10 -0.61 -0.61", "O 2.24 -0.65 -1.94", "O -1.99 1.63 -1.97", "O -2.46 -1.05 -1.94", "O 0.57 0.92 -2.88", "O -1.78 0.06 -4.06", "O -0.21 -1.60 -2.88", "Al 0.02 -3.38 -2.35", "O 1.76 -3.30 -1.96", "O -1.89 -3.59 -2.89", "Al -1.98 -1.85 -3.64", "Al -2.88 1.49 -3.64", "Al 2.46 1.14 -2.40", "Al 1.25 -0.74 -3.66", "O -0.21 -5.16 -1.96", "Al 3.11 -2.14 -2.39", "Al 0.42 2.61 -3.65", "O -1.38 2.76 -4.10", "Al -3.52 -4.38 -2.38", "O -4.40 -2.90 -1.97", "Al -1.74 3.38 -2.38", "Al -4.17 -1.13 -2.38", "O -4.40 0.67 -2.89", "O -0.01 3.46 -1.97", "Al -1.13 -0.22 -5.75"]}, "run_times": ["the ground state of a slab in VASP, in PBEsol and then r²SCAN and then HSE06, with its answer to a field (159 atoms): 1,145 s on 16 vCPUs (Intel Xeon).", "a core hole of a slab in VASP, in PBEsol and then r²SCAN and then HSE06, 4 runs (159 atoms): 642 to 1,015 s each on 16 vCPUs (AMD EPYC, Intel Xeon)."]}